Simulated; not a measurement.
{"formula": "BaGa2Ge2O8", "space_group": "P2_1/c", "property": "relaxed structure and ground state", "method": {"name": "r²SCAN+D4", "program": "dft", "in_general": "The crystal is relaxed with density functional theory in a plane-wave PAW code, using r²SCAN+D4, with spin. That is r²SCAN, a meta-GGA functional, with the D4 correction for dispersion forces. DFT starts from a learned potential's guess (PET-MAD or PET-OMat) where that lies near the starting structure, and from the starting structure too where the guess goes far. A few collinear magnetic orders are tried wherever a moment survives, and the relaxation keeps the starting symmetry unless such an order lowers it. All this is at 0 K, for perfectly ordered crystals, without zero-point energy, spin–orbit coupling or a Hubbard U. D4 adds an attraction between pairs of atoms, whose strength goes by their elements, their numbers of neighbours and their estimated charges, and a term for triples. For many elements the pairs' strength can change abruptly with the number of neighbours, which put steps of up to 40 meV per atom in the energies of their measured crystals as we scaled the cells. Such steps turned up with Be, Na, Mg, K, Ca, Cr, Mn, Fe, Co, Ni, Rb, Sr, Tc, Ru, Pd, In, Sn, Cs, Ba, Eu, Re, Os, Tl and Pb, though seldom with some of them. Smaller ones, of up to about 7 meV per atom, also turned up with some of the other elements, most often Mo and W."}, "notes": ["The dispersion term of r²SCAN+D4 can change abruptly with an atom's number of neighbours. As we scaled measured crystals' cells, this put steps of up to 10 meV per atom in the energies of some with Ba. We didn't check this crystal or its elements' references for such a step. One could make its cell and energy wrong."], "structure": {"cell": {"a": 8.794, "b": 9.92, "c": 9.287, "beta": 90.28}, "sites": [["Ba", "4e", 0.25, 0.089, 0.1122], ["Ga", "4e", 0.0725, 0.6924, 0.0598], ["Ga", "4e", 0.432, 0.0791, 0.7312], ["Ge", "4e", 0.0633, 0.0827, 0.7375], ["Ge", "4e", 0.4377, 0.6966, 0.0632], ["O", "4e", 0.003, 0.079, 0.3009], ["O", "4e", 0.0605, 0.6326, 0.6243], ["O", "4e", 0.0645, 0.1902, 0.5899], ["O", "4e", 0.2444, 0.0893, 0.8173], ["O", "4e", 0.2611, 0.6437, 0.0014], ["O", "4e", 0.4278, 0.1886, 0.5747], ["O", "4e", 0.4401, 0.6351, 0.6218], ["O", "4e", 0.4964, 0.0916, 0.2972]], "relaxed_in": "r²SCAN+D4", "starting_structure": "a measured one from the Crystallography Open Database", "before_relaxation": {"space_group": "P2_1/c", "cell": {"a": 8.77, "b": 9.903, "c": 9.349, "beta": 90.36}, "sites": [["Ba", "4e", 0.2498, 0.0882, 0.1088], ["Ga", "4e", 0.07, 0.6933, 0.0609], ["Ga", "4e", 0.433, 0.0795, 0.7306], ["Ge", "4e", 0.0633, 0.0821, 0.7352], ["Ge", "4e", 0.4376, 0.6963, 0.0633], ["O", "4e", 0.0068, 0.0789, 0.3026], ["O", "4e", 0.058, 0.6343, 0.6239], ["O", "4e", 0.0625, 0.1928, 0.589], ["O", "4e", 0.2442, 0.0867, 0.8146], ["O", "4e", 0.2581, 0.6471, 0.0056], ["O", "4e", 0.4311, 0.1907, 0.5769], ["O", "4e", 0.442, 0.6352, 0.6218], ["O", "4e", 0.4938, 0.0883, 0.301]]}}, "values": {"volume_Å3_per_atom": 15.58, "density_g_per_cm3": 4.51, "formation_energy_eV_per_atom": -2.242, "band_gap_eV": 4.14, "least_direct_gap_eV": 4.14, "magnetic_order": "none"}, "measured": ["Measured at an unlisted temperature: a = 8.770 Å, b = 9.903 Å, c = 9.349 Å and β = 90.36° (Calleri and Gazzoni, Acta Crystallographica B 32, 1196, 1976; COD 2106905). The relaxed volume is 0.2% smaller. In the measured cell, the relaxed fractional coordinates put every atom within 0.06 Å of its measured place."], "notes_on_the_results": {"notes": ["Relaxed BaGa₂Ge₂O₈: space group P2_1/c, 52 atoms in the primitive cell, 15.58 Å³ per atom, 4.51 g/cm³", "Neighbours: Ba has 7 O at 2.73 to 2.80 Å [2 more O at 3.52 Å]. Ga1 and Ga2 have 4 O at 1.81 to 1.85 Å [GaO₄ tetrahedron, angles 100 to 116°]. Ge1 and Ge2 have 4 O at 1.73 to 1.76 Å [GeO₄ tetrahedron, angles 102 to 115°]. O1, O2, O3, O4, O6, O7 and O8 have 1 Ge at 1.74 to 1.76 Å, 1 Ga at 1.81 to 1.85 Å (Ge–O–Ga 121 to 129°) and 1 Ba at 2.73 to 2.80 Å. O5 has 1 Ge at 1.73 Å and 1 Ga at 1.81 Å (Ge–O–Ga 130°). The shortest Ga–Ge distance is 3.15 Å, Ba–Ge 3.53 Å and Ba–Ga 3.56 Å.", "Formation energy: −2.242 eV per atom, from bcc Ba (space group Im-3m), α-Ga (space group Cmce), Ge (space group Fd-3m) and O₂ molecules.", "Magnetism: no moments survive from a start with parallel spins.", "Band gap (r²SCAN+D4): 4.14 eV, direct, at Γ."]}, "run_times": {"this_calculation": ["The learned potential PET-MAD, first guess at the structure, which DFT may not use (52 atoms): 20 s on 4 vCPUs (AMD EPYC).", "r²SCAN+D4 single point, 2 runs (52 atoms): 50 s (16 k-points, spin-polarised) and 56 s (54 k-points) on 16 vCPUs (Intel Xeon).", "r²SCAN+D4 relaxation (52 atoms, 16 k-points, 6 steps): 43 s on 16 vCPUs (Intel Xeon).", "r²SCAN+D4 single point with band energies, 2 runs (52 atoms, 16 k-points): 29 s (bands at 5 k-points) and 35 s (bands at 59 k-points) on 16 vCPUs.", "Together these used 58 vCPU-minutes."]}}